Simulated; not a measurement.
{"property": "segregation of a dopant, solute or vacancy to a planar fault", "host": "Ti", "host_structure": "hcp", "fault": "I2 stacking fault on (0 0 0 1)", "guest": "Ru on a site of Ti", "series": ["Guests on sites of Ti at the I2 stacking fault on (0 0 0 1) in hcp Ti"], "definition": "A segregation energy is that of the cell with the guest at a site, less that with it at the reference, 10.5 Å from the fault's middle. A negative one means that the fault binds the guest.", "method": "r²SCAN, with plane waves and PAW, in a fixed periodic cell of 120 sites, in which the faults lie 23 Å apart and the guest 10.2 Å from its images. The learned potential PET-MAD, which knows no charge, relaxed 15 starts, with the guest or its neighbours pushed off each site. r²SCAN relaxed every atom, from each ideal site and from a form off it, keeping each start's symmetry. The plane waves faded out smoothly about a cutoff of 450 eV, with Gaussian smearing of 0.2 eV, and energies are taken to zero width. It was relaxed on 3×3×1 k-points, and its energy is on 6×6×2. The DFT code's search for lower electronic states ran on each final structure, on the coarser mesh, and included magnetic ones. PBEsol and RPBE repeated the main sites as single points on r²SCAN's structures, at 360 and 360 eV. The structures were scaled by 0.989 for PBEsol and 1.011 for RPBE, which brings the pure host to that functional's own volume. There is no spin–orbit coupling, and no vibration or temperature. Neighbours are listed out to 3.51 Å, or to 1.22 times the nearest one's distance if that is more. As the guest left the centre of a far site, it was also pushed that way at each site where it had stayed at the centre, and the opposite way to its move at every site, and relaxed again.", "known_errors": "No segregation energy has been checked directly. The changes that they imply in an intrinsic fault's energy missed their check against four measured alloys of Cu and Ag, with 5 to 10% of solute: all fell, as measured, but the median error was 75% (8 mJ/m²), and the three of Cu fell too far. Wider or longer cells, or denser k-meshes, moved the energies of ten substitutional solutes in nonmagnetic elemental metals by 0.005 eV (5%) on average, and at most by 0.02. Larger cells weren't tried in compounds. A search with three times the starts and no symmetry changed one of 13 cases drawn at random, none of them an interstitial, by over 0.01 eV. That was Ni in TiN, by 0.06, which can leave its site in several directions. A metal's expansion is an estimate, corrected by the finer mesh's stress and a guessed stiffness, and can differ by 0.05 Å from its relaxed structure's.", "doubts": ["Some of these results are doubtful; see the notes after them."], "segregation_energy_on_the_site_nearest_the_fault's_middle_eV": {"r2SCAN": 0.006, "PBEsol": 0.027, "RPBE": 0.064}, "agreement": "A method is within 0.01 of zero, so the sign is unsure. They span 0.058, or 179% of their mean size.", "lowest_site_near_the_fault": {"height_ang": -3.51, "segregation_energy_eV": {"r2SCAN": -0.164, "PBEsol": -0.17, "RPBE": -0.143}}, "sites": [{"height_ang": -1.17, "segregation_energy_eV": {"r2SCAN": 0.006, "PBEsol": 0.027, "RPBE": 0.064}, "r2SCAN": {"without_the_guest": {"stacking": "cubic", "neighbours_ang": "3 Ti at 2.888, 3 Ti at 2.895, 6 Ti at 2.936"}, "neighbours_ang": "1 Ti at 2.586, 1 Ti at 2.594, 1 Ti at 2.602, 2 Ti at 2.958, 1 Ti at 2.963, 1 Ti at 3.009, 1 Ti at 3.014, 1 Ti at 3.020, 3 Ti at 3.042", "move_off_the_site_ang": 0.33, "segregation_on_the_coarser_mesh_eV": 0.033}}, {"height_ang": -3.51, "segregation_energy_eV": {"r2SCAN": -0.164, "PBEsol": -0.17, "RPBE": -0.143}, "r2SCAN": {"without_the_guest": {"stacking": "hexagonal", "neighbours_ang": "3 Ti at 2.883, 3 Ti at 2.888, 6 Ti at 2.936"}, "neighbours_ang": "2 Ti at 2.528, 2 Ti at 2.710, 2 Ti at 2.733, 2 Ti at 3.034, 1 Ti at 3.184, 1 Ti at 3.195, 2 Ti at 3.315", "move_off_the_site_ang": 0.56, "segregation_on_the_coarser_mesh_eV": -0.155}}, {"height_ang": -5.84, "segregation_energy_eV": {"r2SCAN": -0.023}, "r2SCAN": {"without_the_guest": {"stacking": "hexagonal", "neighbours_ang": "3 Ti at 2.868, 3 Ti at 2.883, 6 Ti at 2.936"}, "neighbours_ang": "2 Ti at 2.540, 4 Ti at 2.712, 2 Ti at 3.027, 1 Ti at 3.170, 1 Ti at 3.181, 2 Ti at 3.299", "move_off_the_site_ang": 0.55, "segregation_on_the_coarser_mesh_eV": -0.024}}, {"height_ang": -8.16, "segregation_energy_eV": {"r2SCAN": 0.006}, "r2SCAN": {"without_the_guest": {"stacking": "hexagonal", "neighbours_ang": "3 Ti at 2.868, 3 Ti at 2.876, 6 Ti at 2.936"}, "neighbours_ang": "2 Ti at 2.532, 2 Ti at 2.708, 2 Ti at 2.719, 2 Ti at 3.021, 1 Ti at 3.165, 1 Ti at 3.175, 2 Ti at 3.314", "move_off_the_site_ang": 0.55, "segregation_on_the_coarser_mesh_eV": 0.01}}, {"height_ang": -10.48, "role": "the reference", "stands_at_eV": 0.0, "r2SCAN": {"without_the_guest": {"stacking": "hexagonal", "neighbours_ang": "3 Ti at 2.871, 3 Ti at 2.876, 6 Ti at 2.936"}, "neighbours_ang": "2 Ti at 2.529, 4 Ti at 2.716, 2 Ti at 3.020, 2 Ti at 3.170, 2 Ti at 3.312", "move_off_the_site_ang": 0.56}}], "change_in_the_fault's_energy_for_each_percent_of_those_sites_mJ_per_m2": {"about": "It's an estimate for dilute guests spread at random, with no segregation. One part sums the energies on the 6 atomic planes of Ti nearest the fault, and is uncertain by about 0.8, from the reference alone. The other is from the fault's own stress, as each per cent changes the lattice by −0.087%, taken as alike along all axes.", "r2SCAN": -8.5, "its_parts": {"from_the_sites": -7.8, "from_the_lattice": -0.7}}, "relaxation_volume_at_the_reference_from_the_cell's_pressure_r2SCAN_ang3": -4.5, "clean_fault_r2SCAN": {"energy_mJ_per_m2": 343, "expansion_along_the_normal_ang": 0.08, "volume_for_each_site_ang3": 17.38}, "perfect_crystal_r2SCAN": {"space_group": "P6_3/mmc (194)", "unstrained_cell_to_which_the_indices_refer": {"a_ang": 2.936, "b_ang": 2.936, "c_ang": 4.639, "alpha": 90.0, "beta": 90.0, "gamma": 120.0}, "bulk_modulus_at_fixed_shape_and_sites_GPa": 117}, "structures_r2SCAN": {"about": "The atoms are those nearest the guest, in Å from it, with z along the fault's normal.", "cell_ang": [[8.808, -5.085, 0.0], [0.0, 10.17, 0.0], [-1.468, -0.848, 23.278]], "at_a_height_of_-1.17_ang": ["Ru 0.000 0.000 0.000", "Ti 0.044 -1.684 1.962", "Ti -1.477 0.812 1.972", "Ti 1.452 0.877 1.973", "Ti -1.501 2.531 -0.299", "Ti 2.943 0.031 -0.298", "Ti -1.440 -2.572 -0.302", "Ti -2.975 0.030 -0.447", "Ti 1.523 2.563 -0.446", "Ti 1.465 -2.602 -0.449", "Ti -0.127 1.601 -2.580", "Ti -1.322 -0.918 -2.582", "Ti 1.456 -0.693 -2.581", "Ti -2.948 -1.702 2.021", "Ti 0.011 3.410 2.022", "Ti 2.956 -1.710 2.025", "Ti -2.957 1.815 -2.686", "Ti 3.057 1.651 -2.686", "Ti -0.092 -3.476 -2.687", "Ti -1.453 -0.851 4.317", "Ti 0.001 1.689 4.315", "Ti 1.469 -0.840 4.318", "Ti -4.357 0.823 1.975", "Ti 1.477 -4.191 1.976", "Ti -2.908 3.393 1.996", "Ti -1.477 -4.222 1.996", "Ti 0.003 -0.002 -4.944", "Ti 0.005 5.037 -0.304", "Ti -4.363 -2.522 -0.304", "Ti 4.367 -2.525 -0.303"], "at_the_reference": ["Ru 0.000 0.000 0.000", "Ti -2.516 -0.256 -0.001", "Ti -1.037 2.307 -0.002", "Ti -0.943 -1.142 -2.275", "Ti 0.518 1.387 -2.275", "Ti -0.946 -1.143 2.277", "Ti 0.516 1.390 2.277", "Ti 1.987 2.274 -0.003", "Ti -0.976 -2.858 -0.003", "Ti 1.904 -1.100 -2.283", "Ti 1.904 -1.100 2.285", "Ti 3.306 -0.207 -0.004", "Ti 1.832 -2.761 -0.004", "Ti -2.442 1.410 -2.291", "Ti -2.443 1.410 2.292", "Ti 3.445 1.439 2.344", "Ti 3.446 1.440 -2.343", "Ti 0.476 -3.704 2.345", "Ti 0.476 -3.704 -2.344", "Ti -3.964 2.288 -0.003", "Ti 0.485 -0.281 4.577", "Ti 0.487 -0.281 -4.585", "Ti -3.920 -1.122 -2.312", "Ti -0.989 3.956 -2.312", "Ti -3.922 -1.122 2.315", "Ti -0.990 3.957 2.315", "Ti 1.940 3.947 -2.330", "Ti -2.448 -3.653 2.332", "Ti -0.976 2.259 4.612", "Ti -2.446 -0.286 4.612"]}, "notes_on_the_results": {"doubts": ["The lowest form found isn't the same at every site, so a lower one may have been missed at some.", "The guest lies 0.56 Å off its site at the reference, and not every direction was tried at each site. "]}, "run_times": ["r²SCAN relaxation of the perfect crystal, in the DFT code (2 atoms): 17 s on 8 vCPUs (AMD EPYC).", "r²SCAN relaxation of a fault, with single points of it and of the perfect crystal, in the DFT code (10 atoms): 127 s on 16 vCPUs (AMD EPYC).", "a search of a guest's sites and forms on the learned potential PET-MAD (120 atoms): 47 s on 16 vCPUs (Intel Xeon).", "r²SCAN runs of the wide cell without a guest, in the DFT code, 2 runs (120 atoms): 194 to 259 s each on 16 vCPUs (AMD EPYC, Intel Xeon).", "r²SCAN relaxation and single point of a guest at one site, in the DFT code, 10 runs (120 atoms): 789 to 3,381 s each on 32 vCPUs (AMD EPYC, AMD EPYC 9755, Intel Xeon).", "r²SCAN relaxation and single point of a guest at one site, in the DFT code, 5 runs (120 atoms): 59 to 367 s each on one H100.", "PBEsol search for the perfect crystal's volume, in the DFT code (2 atoms): 5 s on 8 vCPUs (AMD EPYC).", "PBEsol single points on r²SCAN's structures, in the DFT code, 3 runs (120 atoms): 529 to 1,240 s each on 16 vCPUs (AMD EPYC, Intel Xeon, Intel Xeon 6975P-C).", "RPBE search for the perfect crystal's volume, in the DFT code (2 atoms): 7 s on 8 vCPUs (AMD EPYC).", "RPBE single points on r²SCAN's structures, in the DFT code, 3 runs (120 atoms): 968 to 2,119 s each on 16 vCPUs (AMD EPYC 9755, Intel Xeon)."]}